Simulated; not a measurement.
{"formula": "C17H13FO4S", "space_group": "P-1", "property": "refractive index and optical absorption", "method": {"name": "r²SCAN+rVV10 by independent particles, moved to HSE06's gap, without excitons, local fields, phonons or spin–orbit coupling", "program": "dft", "known_error": "In our tests on three crystals of molecules or rare-gas atoms the refractive index was 6 to 9% too high, partly because their relaxed cells are denser than the measured ones."}, "notes": ["Local fields, which are strong in a molecule or a molecular ion, would lower the index most along its bonds, and can halve the birefringence, though they hardly changed a carbonate's.", "The onsets rest on HSE06's gap, which is too narrow in such crystals, and leave out excitons, which lower a real edge and so take back much of that error, or reverse it. In our two tests, that gap lay 0.3 and 0.4 eV above the measured edge of absorption.", "Coordinates of k are in the reciprocal axes of the conventional cell.", "The remaining notes are on the crystal's structure and ground state.", "In a crystal of molecules, the gap in r²SCAN+rVV10 was typically 35 to 45% narrower than by G₀W₀ in our tests."], "structure": {"cell": {"a": 6.966, "b": 9.469, "c": 10.525, "alpha": 92.81, "beta": 96.46, "gamma": 104.61}, "sites": [["C", "2i", 0.0964, 0.3706, 0.3945], ["C", "2i", 0.1689, 0.748, 0.312], ["C", "2i", 0.1946, 0.0958, 0.8586], ["C", "2i", 0.2008, 0.7392, 0.1856], ["C", "2i", 0.2099, 0.0411, 0.7367], ["C", "2i", 0.2349, 0.6609, 0.9876], ["C", "2i", 0.229, 0.8902, 0.3692], ["C", "2i", 0.2437, 0.3592, 0.3013], ["C", "2i", 0.2529, 0.2456, 0.8875], ["C", "2i", 0.2797, 0.1358, 0.6436], ["C", "2i", 0.2894, 0.0765, 0.5158], ["C", "2i", 0.2865, 0.8613, 0.122], ["C", "2i", 0.3155, 0.0144, 0.3084], ["C", "2i", 0.3262, 0.3428, 0.7999], ["C", "2i", 0.3377, 0.2868, 0.6777], ["C", "2i", 0.3475, 0.0015, 0.179], ["C", "2i", 0.3537, 0.1337, 0.4053], ["H", "2i", 0.0394, 0.6104, 0.6564], ["H", "2i", 0.0504, 0.2691, 0.4407], ["H", "2i", 0.1001, 0.6546, 0.3612], ["H", "2i", 0.122, 0.6196, 0.905], ["H", "2i", 0.1608, 0.4598, 0.4689], ["H", "2i", 0.1405, 0.0232, 0.9304], ["H", "2i", 0.1706, 0.9238, 0.714], ["H", "2i", 0.1815, 0.2736, 0.2236], ["H", "2i", 0.3004, 0.4624, 0.2591], ["H", "2i", 0.3675, 0.6199, 0.9822], ["H", "2i", 0.3676, 0.46, 0.8239], ["H", "2i", 0.392, 0.3624, 0.6079], ["H", "2i", 0.4199, 0.094, 0.1299], ["O", "2i", 0.1512, 0.6167, 0.1027], ["O", "2i", 0.2121, 0.9278, 0.4933], ["O", "2i", 0.2924, 0.8172, -0.0031], ["O", "2i", 0.3982, 0.6853, 0.7215], ["S", "2i", 0.4678, 0.3173, 0.3799], ["F", "2i", 0.2364, 0.3, 1.006]], "relaxed_in": "r²SCAN+rVV10", "starting_structure": "a measured one from the Crystallography Open Database"}, "values": {"refractive_index_at_long_wavelengths": 1.89, "electronic_permittivity": 3.64, "refractive_index_at_589_nm": 2.01, "refractive_index_at_589_nm_by_polarisation": {"at 19° from a": 1.61, "at 33° from b": 1.96, "at 27° from c": 2.46}, "birefringence_at_long_wavelengths": 0.612, "birefringence_at_589_nm": 0.846, "abbe_number": 7.6, "onset_of_direct_absorption_at_1_per_μm_eV": 2.97, "onset_above_band_gap_eV": 0.1, "onset_of_direct_absorption_at_10_per_μm_eV": 3.19, "direct_absorption_at_589_nm_per_μm": 0, "efficiency_of_an_ideal_solar_cell_0.5_μm_thick_by_direct_absorption_percent": 4.7}, "ground_state": {"method": "r²SCAN+rVV10", "program": "dft", "energy_above_hull_meV_per_atom": 278, "magnetic_order": "none"}, "notes_on_the_results": {"notes": ["Every transition is moved up by 0.68 eV, which makes the least direct gap 2.97 eV, as in HSE06. The band gap in HSE06 is 2.87 eV, and without phonons nothing is absorbed between the two.", "The transition across r²SCAN+rVV10's least direct gap, at the zone-boundary point k = (0.5, −0.5, 0), is forbidden or nearly so: its Kane energy 2|p|²/m is under 0.01 eV. The first transition at that point whose mean Kane energy is 1 eV or more lies 0.25 eV higher.", "Some polarisation reaches 1 per μm at 2.97 eV, and at 3.83 eV all of them do, a spread of 0.86 eV. The first polarisation lies at 35° from c and the last at 21° from a, 73° apart.", "Up to 10 eV, the mean ε₂, smoothed by 0.1 eV, has 8 peaks, of which the lowest in energy and the most prominent are 6.2 at 3.3 eV, 2.5 at 5.3 eV, 3.3 at 6.1 eV and 1.5 at 7.5 eV.", "The mean indices, the absorption, its onsets and the efficiency are from n and k averaged over the three principal polarisations, whose permittivities are the eigenvalues of the complex tensor. The electronic permittivity is the mean of those eigenvalues in the static limit, and so needn't be the mean index squared.", "Sunlight (AM1.5G) offers 2.6 mA/cm² above the band gap of 2.87 eV, of which a film 500 nm thick on a mirror, with no reflection at its front, absorbs 2.0 by direct transitions. With only the radiative loss of a perfect absorber with that gap, a film's efficiency would be 4.7%.", "The remaining notes are on the crystal's structure and ground state.", "Its volume ends 5% smaller than in the measured structure from which it began. The calculation leaves out thermal and zero-point expansion."]}, "run_times": {"this_property": ["HSE06 single point with band energies (72 atoms, 18 k-points, bands at 6 k-points): 70 s on 32 vCPUs (Intel Xeon).", "r²SCAN+rVV10 single point with independent-particle optics (72 atoms, 24 k-points, 12-point k-mesh for the optics, 284 bands, k·p interpolation between the k-points): 2.1 min on 16 vCPUs (Intel Xeon).", "r²SCAN+rVV10 single point with independent-particle optics (72 atoms, 24 k-points, 1 k-point for the optics, 92 empty bands): 52 s on 16 vCPUs (Intel Xeon).", "Together these used 85 vCPU-minutes."]}}